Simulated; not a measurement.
{"formula": "C13H16N4O5", "space_group": "Cc", "property": "Bader charges", "method": {"name": "r²SCAN+rVV10, with Bader's analysis of the density", "program": "our DFT code", "known_error": "In our tests on over 100 crystals, our DFT code's and VASP's mean charges of an element differed by 0.01 e in the median, and by about 0.3 e at most, in perchlorates, where our DFT code's match a calculation with all the electrons."}, "notes": ["Sites are numbered by element in the order of the structure's list, and are given only where an element's atoms differ by 0.05 e or more.", "A Bader charge is not an oxidation state: in a salt it's usually smaller, and in an alloy it also counts how the atoms share the space.", "Our own script averages the atoms' charges, and gives any maximum of the density on a bond between two like atoms of a non-metal or metalloid to those atoms.", "The remaining notes are on the crystal's structure and ground state.", "In a crystal of molecules, the gap in r²SCAN+rVV10 was typically 35 to 45% narrower than by G₀W₀ in our tests."], "structure": {"cell": {"a": 10.885, "b": 8.611, "c": 14.327, "beta": 108.21}, "sites": [["C", "4a", 0, 0.0198, 0], ["C", "4a", 0.037, 0.241, 0.2268], ["C", "4a", 0.0529, 0.3587, 0.2967], ["C", "4a", 0.1124, 0.1083, 0.2522], ["C", "4a", 0.1416, 0.3426, 0.3902], ["C", "4a", 0.2016, 0.0888, 0.345], ["C", "4a", 0.2042, 0.2636, 0.7186], ["C", "4a", 0.2156, 0.2073, 0.4142], ["C", "4a", 0.2547, 0.3086, 0.0889], ["C", "4a", 0.282, 0.4704, 0.2052], ["C", "4a", 0.3533, 0.3971, 0.8569], ["C", "4a", 0.3648, 0.348, 0.2431], ["C", "4a", 0.4436, 0.3422, 0.3425], ["H", "4a", 0.0007, 0.4323, 0.8226], ["H", "4a", 0.0285, 0.1373, 0.0244], ["H", "4a", 0.0428, 0.4843, 0.5572], ["H", "4a", 0.0851, 0.0545, 0.5135], ["H", "4a", 0.1012, 0.0174, 0.1979], ["H", "4a", 0.1373, 0.2362, 0.759], ["H", "4a", 0.1549, 0.4335, 0.4449], ["H", "4a", 0.1525, 0.2864, 0.6418], ["H", "4a", 0.2209, 0.254, 0.0176], ["H", "4a", 0.2595, -0.0158, 0.3638], ["H", "4a", 0.2712, 0.1671, 0.7246], ["H", "4a", 0.353, 0.1012, 0.5128], ["H", "4a", 0.3926, 0.1437, 0.1649], ["H", "4a", 0.4384, 0.1318, -0.008], ["H", "4a", 0.4362, 0.4739, 0.0385], ["H", "4a", 0.4663, 0.2452, 0.6549], ["O", "4a", 0.0188, 0.2635, 0.8836], ["O", "4a", 0.2993, 0.1965, 0.5062], ["O", "4a", 0.3523, 0.2825, 0.9077], ["O", "4a", 0.4524, 0.0501, 0.0412], ["O", "4a", 0.4788, 0.0124, 0.7702], ["N", "4a", 0.2128, 0.4458, 0.1099], ["N", "4a", 0.2772, 0.4026, 0.7604], ["N", "4a", 0.3454, 0.2459, 0.1657], ["N", "4a", 0.4291, 0.474, 0.3951]], "relaxed_in": "r²SCAN+rVV10", "starting_structure": "a measured one from the Crystallography Open Database"}, "values": {"mean_charges_e": {"C": 0.57, "H": 0.25, "O": -1.24, "N": -1.3}, "charges_of_unlike_sites_e": {"C1": 0.31, "C2": -0.03, "C3": 0.52, "C4": -0.05, "C5": -0.03, "C6": -0.04, "C7": 0.32, "C8": 0.54, "C9": 1.09, "C10": 1.02, "C11": 1.94, "C12": 0.45, "C13": 1.43, "H1": 0.64, "H2": 0.09, "H3": 0.62, "H4": 0.06, "H5": 0.03, "H6": 0.07, "H7": 0.08, "H8": 0.08, "H9": 0.18, "H10": 0.07, "H11": 0.08, "H12": 0.64, "H13": 0.54, "H14": 0.63, "H15": 0.06, "H16": 0.07, "N1": -1.26, "N2": -1.33, "N3": -1.34, "N4": -1.25}, "mean_basin_volumes_Å3": {"C": 8.3, "H": 4.7, "O": 16.9, "N": 12.6}}, "ground_state": {"method": "r²SCAN+rVV10", "program": "our DFT code", "energy_above_hull_meV_per_atom": 166, "magnetic_order": "none"}, "run_times": {"this_property": ["Our DFT code, r²SCAN+rVV10 single point with Bader charges (76 atoms, 72 k-points): 41 s on 16 vCPUs (Intel Xeon)."]}}